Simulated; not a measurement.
{"formula": "ZrIrPdAl", "space_group": "F-43m", "property": "optical response and colour of a metal", "method": {"name": "r²SCAN", "program": "dft", "known_error": "In our tests on 21 metals, its reflectance near 633 nm missed the measured one by 4 percentage points in the median, but by 19 to 28 in copper, TiN and AuAl₂, and in an earlier test by 38 in VN."}, "notes": ["The spectrum is that of independent particles, without local fields or spin–orbit coupling. The free electrons' damping isn't calculated, but taken as 0.1 eV. The transitions between bands are smeared by 0.1 eV, and their lifetimes, which would smooth peaks and dips, are left out.", "A reflectance is a flat surface's at normal incidence, and the colour is that of its mirror reflection in daylight. They and ε are means over polarisations. The film is free-standing and has that mean ε, and the sunlight is AM1.5G. The sphere is far smaller than the wavelength, and a value for a range is a mean over photon energy. The dip is the lowest clear local minimum from 390 to 750 nm, and its place is only rough.", "The lowest plasmon is taken as the first energy at which ε₁ rises through zero with an ε₂ under 2, or under 5 if that zero is sharp. The strongest peak of energy loss can lie far higher. Over 8 eV ε₁ often grazes zero, so the plasmon can be many eV wide, and another zero could have counted. Its energy hasn't been tested against measurement."], "structure": {"cell": {"a": 6.375}, "sites": [["Zr", "4a", 0, 0, 0], ["Ir", "4c", 0.25, 0.25, 0.25], ["Pd", "4d", 0.75, 0.75, 0.75], ["Al", "4b", 0.5, 0.5, 0.5]], "relaxed_in": "r²SCAN", "starting_structure": "a calculated one from the Alexandria database"}, "values": {"unscreened_plasma_energy_of_free_electrons_eV": 4.66, "lowest_plasmon_eV": 15.67, "interband_onset_eV": null, "reflectance_percent": {"450 nm": 34, "550 nm": 38, "633 nm": 41, "650 nm": 43}, "permittivity_at_633_nm": {"ε1": 1.4, "ε2": 11}, "dip_in_reflectance": {"wavelength_nm": 470, "reflectance_percent": 32}, "interband_ε2": {"0.5 eV": 52, "0.75 eV": 54, "1 eV": 34, "1.25 eV": 13, "1.5 eV": 13, "2 eV": 10, "3 eV": 12, "5 eV": 15}, "colour_CIELAB": {"L*": 68, "a*": 1, "b*": 4, "C*": 5}, "sunlight_absorbed_by_an_opaque_piece_percent": 47, "daylight_through_a_10_nm_film_percent": 39, "absorption_of_a_small_sphere_in_water_um2_per_um3": {"400 to 700 nm": 14, "700 to 1350 nm": 8.1}, "mean_interband_ε2_from_800_to_2500_nm": 33}, "ground_state": {"method": "r²SCAN", "program": "dft", "energy_above_hull_meV_per_atom": 63, "magnetic_order": "none"}, "notes_on_the_results": {"notes": ["The mean ε₁ first rises through zero at 1.85 eV, but with an ε₂ of 12 that is too damped to count as a plasmon. The lowest zero that is sharp, or has little loss, is the plasmon at 15.67 eV.", "Up to 8 eV, the mean ε₂ of the transitions between bands has local peaks of 58 at 0.6 eV and 17 at 3.5 eV. It is already over 1 at 0.3 eV, the lowest energy that is looked at, so no onset is given. A clear window, in which it stays under 1 just above the plasmon, is looked for only where the plasmon lies under 5 eV.", "Between 0.5 and 5 eV, a small sphere of it in water absorbs with its most prominent peak at 2.52 eV, where its cross-section for each volume is 17 μm² per μm³ and ε is 4.4 + 9.2i. By 5 eV that cross-section has risen further, to 34. The sphere's plasmon needs ε₁ near −3.5 and a small ε₂."]}, "run_times": {"this_property": ["r²SCAN single point with independent-particle optics (4 atoms, 1,024 k-points, 62 bands, k·p interpolation between the k-points): 28 s on 4 vCPUs (AMD EPYC)."]}}